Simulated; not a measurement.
{"formula": "Rb4LiCe3S8", "space_group": "R-3m", "property": "a calculation that gave no result", "of": {"calculation": "magnetocrystalline anisotropy", "settings": {"functional": "r2SCAN", "self-consistent": false}}, "method": {"name": "magnetocrystalline anisotropy, for the crystal as relaxed in r²SCAN+rVV10", "program": "dft"}, "notes": ["The remaining notes are on the crystal's structure and ground state.", "r²SCAN leaves the 4f electron of trivalent Ce at the Fermi level, which can make an insulator a metal. A partly filled 4f shell has several states in r²SCAN, and a calculation can end in one that is up to 0.1 eV per atom above the lowest.", "r²SCAN+rVV10 can give a metal moments that are too large, or that the real one lacks, and can choose the wrong order."], "caution": "The crystal's structure or ground state is in some doubt; see the notes after the results.", "structure": {"cell": {"a": 8.26, "c": 22.65}, "sites": [["Rb", "3a", 0, 0, 0], ["Rb", "9e", 0.5, 0, 0], ["Li", "3b", 0, 0, 0.5], ["Ce", "9d", 0.5, 0, 0.5], ["S", "6c", 0, 0, 0.233], ["S", "18h", 0.1615, 0.8385, 0.1029]], "relaxed_in": "r²SCAN+rVV10", "starting_structure": "a calculated one from the Alexandria database"}, "ground_state": {"method": "r²SCAN+rVV10", "program": "dft", "energy_above_hull_meV_per_atom": 29, "magnetic_order": "ferromagnetic", "kind_of_order_is_decided_in_this_method": false}, "notes_on_the_results": {"notes": ["The anisotropy is not settled, since the spins' response to spin–orbit coupling could not be solved.", "The remaining notes are on the crystal's structure and ground state.", "The magnetic order is undecided, since the lowest states are too close to rank with confidence.", "The magnetic order is in doubt, since the runs that ranked the orders may have filled the orbitals differently.", "The ground state's Fermi level lies less than 0.1 eV above a gap of about 1.0 eV, with 1 electron between them for every 16 atoms, and less than 0.1 eV below a gap of about 0.4 eV, with 2 holes between them for every 16 atoms."]}, "run_times": {"this_calculation": ["r²SCAN single point with force-theorem magnetic anisotropy, stopped by an error (16 atoms, 108 k-points, spin-polarised): 1.9 min on 16 vCPUs (Intel Xeon)."]}}